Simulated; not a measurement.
{"formula": "Sc2Cu3", "space_group": "Fdd2", "property": "orbital make-up of the electronic states", "method": {"name": "r²SCAN, with Löwdin's projections of the states", "program": "our DFT code", "known_error": "In our tests on 61 crystals, our DFT code and VASP agreed within 0.05 eV on a centre and 1 point on a share nine times in ten, but another choice of orbitals often changes a share by 10 to 60% of itself, and typically moves a centre by 0.1 eV, or by 0.3 for an early metal's d and 0.7 for a metal's p."}, "notes": ["Our DFT code projects the states on free atoms' orbitals, made orthogonal by Löwdin's method, and our own script averages over energy, so counts and shares are approximate.", "A shell's centre is the mean energy of the middle 80% of its filled states, over all its element's atoms, and its marks are the means around their 10% and 90% points. Its count includes its share of the bonds, so a formally empty shell has one too.", "Energies are from the Fermi level, and states are counted down to −12 eV, or −17 for Sc 3d. A shell may have gaps between its marks, so its centre is a mean and needn't be a level. Weight in a distant band can pull a mark far out, and the centre too.", "Densities of states are of both spins, and are converged to about 5%, except beside narrow peaks and in dips. Those at the Fermi level are averaged over about 0.1 eV, so beside a steep edge they take in its tail.", "The rest of the states lies in shells that aren't named, such as most elements' outer s, or in no orbital, as between the atoms. Most metals' empty p shells aren't projected on, so their neighbours' counts and shares take in part of that weight.", "The d shell of Sc is wide enough to take in part of the neighbours' states, so its weight in the filled states and at the Fermi level can be too high."], "structure": {"cell": {"a": 8.748, "b": 14.456, "c": 5.107}, "sites": [["Sc", "16b", 0.0793, 0.2, 0], ["Cu", "8a", 0, 0, 0.197], ["Cu", "16b", 0.0719, 0.1239, 0.5028]], "relaxed_in": "r²SCAN", "starting_structure": "a calculated one from the Alexandria database"}, "values": {"filled_shells": {"Sc 3d": {"electrons_per_atom": 1.9, "centre_eV": -1.88, "lower_mark_eV": -4.5, "upper_mark_eV": -0.2}, "Cu 3d": {"electrons_per_atom": 9.7, "centre_eV": -3.45, "lower_mark_eV": -4.3, "upper_mark_eV": -2.5}}, "states_at_the_fermi_level_per_eV_per_atom": 0.78, "mean_states_per_eV_per_atom_in_ranges_from_the_fermi_level": {"−1.5 to 0 eV": 0.55, "−0.3 to 0 eV": 0.68, "0 to 0.3 eV": 0.78, "0 to 1.5 eV": 0.97}, "shares_at_the_fermi_level_percent": {"Sc 3d": 62, "Cu 3d": 9, "the rest": 29}, "states_at_the_fermi_level_per_eV_per_atom_of_its_element": {"Sc 3d": 1.22, "Cu 3d": 0.11}}, "ground_state": {"method": "r²SCAN", "program": "our DFT code", "energy_above_hull_meV_per_atom": 58, "magnetic_order": "none"}, "notes_on_the_results": {"notes": ["Within 1.5 eV of the Fermi level the density of states, per eV and atom and averaged over about 0.1 eV, is highest (1.27) at +0.45 eV. Within 1.5 eV of the Fermi level it is lowest (0.41) at the lower end of that range."]}, "run_times": {"this_property": ["Our DFT code, r²SCAN single point with density of states (10 atoms, 9×9×9 k-mesh, 16×16×16 k-mesh for the density of states): 96 s on 16 vCPUs (AMD EPYC)."]}}